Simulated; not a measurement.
{"subject": "Diffusion of Sn along the coincidence interface of Cu(111) with Ta-terminated rock-salt TaN(111)", "series": ["Solutes and the host's own atoms diffusing along the coincidence interface of Cu(111) with Ta-terminated rock-salt TaN(111), in which the moving element changes", "Diffusion of Sn along interfaces of Cu (fcc), in which the liner or cap changes"], "method": "Plane-wave PAW r²SCAN, at a cutoff of 510 eV, with no spin–orbit coupling, zero-point energy, tunnelling or entropy. The periodic cell has 154 sites and one defect, 9.1 Å from its images. Its size is fixed, as are the atoms at its second interface, 14.6 Å away through the Cu and 10.2 Å on the other side. The perfect crystal's cell has 108 sites, and meshes that are about as dense. A learned potential proposed the defect's forms and the hops between them, some of several atoms at once, from 4.5 Å into the Cu, where heights are negative, to 1.0 Å beyond the interface. The guest wasn't tried on the sites of the TaN or inside that, where it may lie lower. An optimiser of ours then relaxed on r²SCAN's forces the forms that might be lowest, and the forms and saddles of the lowest routes, aiming at 0.03 eV/Å, on 6 k-points and with a Gaussian smearing of 0.25 eV. Those runs had no spin. It passed by those of the host's hops that the potential, corrected by the case's DFT results, put about 0.3 eV or more under their route's top. Hops in which atoms pass from site to site in a ring round the cell were left out. Each relaxed hop was traced from end to end, in steps that move no atom by more than about 1 Å, so a short one may have no points but its ends and its top. No frequencies were calculated. Each energy is a single point on 33 k-points, with a search for lower electronic states, extrapolated from a smearing of 0.15 eV. There the program solves a few k-points and interpolates to the rest, and the search's trials take a coarser mesh. The other methods are such single points on r²SCAN's deciding structures, on 33 k-points, scaled to their own volume of Cu: PBEsol (480 eV, lengths × 0.9964) and RPBE (480 eV, lengths × 1.0269). Lengths, charges and moments are r²SCAN's. A route is a chain of hops that carries Sn on without end, at least partly along the named direction, and its migration barrier is its highest point over that defect's lowest form. A guest and its vacancy or extra atom travel together, within about half the cell's width, so routes on which they part are left out. Each activation energy counts from the lowest state in its own cell, so where the interface binds the mover it can have a higher one than the crystal and still carry more. An activation energy adds the cost of forming that defect from the lowest state of Sn in the same cell, with the host's atoms taken from or given to the perfect crystal.", "known_errors": "In random cases without a gap, a second search, twice as hard and on another potential, changed the easiest direction's value by 0.03 eV on average (2% of the mean value), and by over 0.1 eV in 4 of 32, and the other direction's by 0.02 eV on average (1% of the mean value), and by over 0.1 eV in 3 of 32. In tests, mostly of metals' grain boundaries, a new search in a cell of about twice the area changed the easiest direction's value by 0.15 eV on average (8% of the mean value), and by over 0.1 eV in 7 of 12, and the other direction's by 0.13 eV on average (6% of the mean value), and by over 0.1 eV in 3 of 11. One ordered boundary or interface at 0 K isn't a real one, which is more disordered and has many routes.", "lab_check": "This sort missed its lab check, of activation energies along wires' interfaces. Differences between liners or caps were off by 0.39 eV, or 128% of their measured size. Real liners and caps are often amorphous, and ours are crystals.", "clean_interface": {"method": "r²SCAN", "surface_cells_of_wire_and_partner": [13, 9], "angle_between_their_shortest_lattice_vectors_deg": 13.9, "wire_strain_percent": 0, "partner_principal_strains_percent": [-2.3, -2.3], "wire_thickness_A": 14.6, "partner_thickness_A": 10.1, "wire_atoms_in_a_full_layer": 13, "wire_atoms_added_at_the_interface": 0, "wires_outer_layers": [{"atoms": 13, "spacing_from_the_partners_first_layer_A": 2.23}], "pairs_across_the_interface": {"Cu-N": {"shortest_A": 3.46}, "Cu-Ta": {"shortest_A": 2.46, "within_3.62_A": {"pairs_per_nm2": 52.8, "mean_A": 2.85}}}, "work_of_separation_J_m2": 4.08, "work_of_parting_one_layer_within_the_wire_J_m2": 2.9, "partner": "Every layer of it has distorted, by 0.15 to 0.3 Å.", "found_by": "learned potentials' searches over translations and the number of the wire's atoms, with the lowest forms relaxed in r²SCAN. The orientation and termination were chosen, and the interface was kept sharp."}, "doubts": ["Some of these results are doubtful; see the notes after them."], "in_the_perfect_crystal": [{"defect": "Sn on a site", "searched": {"PET-MAD": {"starts": 5, "forms": 1}, "r²SCAN": {"forms": 1}}, "forms": [{"form": "A", "Sn": {"neighbours_A": {"Cu": [2.61, 2.61, 2.61, 2.61, 2.62, 2.62, 2.62, 2.62, 2.62, 2.62, 2.62, 2.62]}, "next_atom_beyond_those_A": 3.59, "Voronoi_volume_A3": 12.7, "from_the_nearest_Cu_site_A": 0.0, "Bader_charge_e": 0.35}, "over_the_lowest_form_eV": {"r²SCAN": 0.0}}], "lowest_form_over_the_lowest_state_of_Sn_here_eV": {"r²SCAN": 0.0, "PBEsol": 0.0, "RPBE": 0.0}}, {"defect": "Sn in place of Cu, with one Cu vacancy", "searched": {"PET-MAD": {"starts": 20, "forms": 6, "paths": 10}, "r²SCAN": {"forms": 2, "paths": 2, "further_tops_looked_at": 1}}, "forms": [{"form": "A", "Sn": {"neighbours_A": {"Cu": [2.56, 2.56, 2.56, 2.56, 2.61, 2.61, 2.68, 2.68, 2.68, 2.68, 2.74]}, "next_atom_beyond_those_A": 3.41, "Voronoi_volume_A3": 14.0, "from_the_nearest_Cu_site_A": 0.2, "Bader_charge_e": 0.36}, "emptiest_Cu_site_before_it_was_emptied": {"neighbours_A": {"Cu": [2.53, 2.53, 2.53, 2.53, 2.53, 2.53, 2.53, 2.53, 2.53, 2.53, 2.53, 2.53]}, "next_atom_beyond_those_A": 3.58, "Voronoi_volume_A3": 11.4}, "nearest_atom_to_that_site_now_A": 2.33, "Sn_to_that_A": 2.33, "over_the_lowest_form_eV": {"r²SCAN": 0.0}}, {"form": "B", "Sn": {"neighbours_A": {"Cu": [2.61, 2.61, 2.61, 2.61, 2.61, 2.62, 2.62, 2.62, 2.63, 2.63, 2.63, 2.63]}, "next_atom_beyond_those_A": 3.57, "Voronoi_volume_A3": 12.7, "from_the_nearest_Cu_site_A": 0.02, "Bader_charge_e": 0.35}, "emptiest_Cu_site_before_it_was_emptied": {"neighbours_A": {"Cu": [2.53, 2.53, 2.53, 2.53, 2.53, 2.53, 2.53, 2.53, 2.53, 2.53, 2.53, 2.53]}, "next_atom_beyond_those_A": 3.58, "Voronoi_volume_A3": 11.4}, "nearest_atom_to_that_site_now_A": 2.43, "Sn_to_that_A": 4.36, "over_the_lowest_form_eV": {"r²SCAN": 0.33}}], "lowest_form_over_the_lowest_state_of_Sn_here_eV": {"r²SCAN": 0.82, "PBEsol": 0.91, "RPBE": 0.72}, "main_hops": [{"hop": 1, "between_forms": ["A", "A"], "atoms_that_move_A": [["Sn", 2.13]], "Sn_at_the_top": {"neighbours_A": {"Cu": [2.45, 2.45, 2.45, 2.45, 2.79, 2.79, 2.79, 2.79]}, "next_atom_beyond_those_A": 3.32, "Voronoi_volume_A3": 15.6, "Bader_charge_e": 0.43}, "top_over_its_two_ends_eV": {"r²SCAN": [0.51, 0.51]}, "top_over_the_lowest_form_eV": {"r²SCAN": 0.51}}, {"hop": 2, "between_forms": ["A", "B"], "atoms_that_move_A": [["Cu", 2.42]], "Cu_at_the_top": {"neighbours_A": {"Cu": [2.33, 2.34, 2.35, 2.35]}, "next_atom_beyond_those_A": 2.73, "Voronoi_volume_A3": 14.5, "Bader_charge_e": 0.07}, "top_over_its_two_ends_eV": {"r²SCAN": [0.86, 0.52]}, "top_over_the_lowest_form_eV": {"r²SCAN": 0.86}}], "lowest_route_in_any_direction": {"hops_in_a_repeat": 7, "repeat_A": 2.53, "highest_hop": 2, "migration_barrier_eV": {"r²SCAN": 0.86, "PBEsol": 0.86, "RPBE": 0.73}}}, {"defect": "Sn as an interstitial, or on a site beside an interstitial Cu atom", "not_calculated": "The learned potential put this defect's forms, and any routes that it found, over 1 eV above another's."}], "at_the_interface": [{"defect": "Sn on a site", "searched": {"PET-MAD": {"starts": 42, "forms": 26}, "r²SCAN": {"forms": 4}}, "forms": [{"form": "A", "Sn": {"height_A": -3.12, "neighbours_A": {"Cu": [2.62, 2.62, 2.62, 2.62, 2.64, 2.64, 2.64, 2.64, 2.64, 2.65, 2.65, 2.65]}, "next_atom_beyond_those_A": 3.51, "Voronoi_volume_A3": 12.9, "from_the_nearest_Cu_site_A": 0.02, "Bader_charge_e": 0.31}, "over_the_lowest_form_eV": {"r²SCAN": 0.0}}, {"form": "B", "Sn": {"height_A": -1.12, "neighbours_A": {"Cu": [2.5, 2.57, 2.59, 2.6, 2.6, 2.62, 2.65, 2.69, 2.97], "Ta": [2.88, 2.89, 3.05]}, "next_atom_beyond_those_A": 3.44, "Voronoi_volume_A3": 14.0, "from_the_nearest_Cu_site_A": 0.11, "Bader_charge_e": 0.03}, "over_the_lowest_form_eV": {"r²SCAN": 0.08}}], "lowest_form_over_the_lowest_state_of_Sn_here_eV": {"r²SCAN": 0.0, "PBEsol": 0.0, "RPBE": 0.0}}, {"defect": "Sn in place of Cu, with one Cu vacancy", "searched": {"PET-MAD": {"starts": 292, "forms": 276, "paths": 820}, "r²SCAN": {"forms": 68, "paths": 33, "further_tops_looked_at": 17}}, "forms": [{"form": "A", "Sn": {"height_A": -3.02, "neighbours_A": {"Cu": [2.53, 2.53, 2.54, 2.6, 2.64, 2.65, 2.66, 2.69, 2.69, 2.71, 2.75, 3.09]}, "next_atom_beyond_those_A": 3.48, "Voronoi_volume_A3": 13.8, "from_the_nearest_Cu_site_A": 0.39, "Bader_charge_e": 0.35}, "emptiest_Cu_site_before_it_was_emptied": {"height_A": -1.55, "neighbours_A": {"Cu": [2.35, 2.36, 2.36, 2.46, 2.46, 2.47, 2.47, 2.48, 2.5], "Ta": [2.46]}, "next_atom_beyond_those_A": 3.36, "Voronoi_volume_A3": 11.0}, "nearest_atom_to_that_site_now_A": 1.97, "Sn_to_that_A": 1.97, "over_the_lowest_form_eV": {"r²SCAN": 0.0}}, {"form": "B", "Sn": {"height_A": -1.23, "neighbours_A": {"Cu": [2.48, 2.49, 2.51, 2.6, 2.61, 2.62, 2.74, 3.08, 3.15], "Ta": [2.76, 2.99, 3.11]}, "next_atom_beyond_those_A": 3.52, "Voronoi_volume_A3": 14.6, "from_the_nearest_Cu_site_A": 0.12, "Bader_charge_e": 0.02}, "emptiest_Cu_site_before_it_was_emptied": {"height_A": -1.55, "neighbours_A": {"Cu": [2.35, 2.36, 2.36, 2.46, 2.46, 2.47, 2.47, 2.48, 2.5], "Ta": [2.46]}, "next_atom_beyond_those_A": 3.36, "Voronoi_volume_A3": 11.0}, "nearest_atom_to_that_site_now_A": 2.18, "Sn_to_that_A": 2.41, "over_the_lowest_form_eV": {"r²SCAN": 0.02}}, {"form": "C", "Sn": {"height_A": -1.23, "neighbours_A": {"Cu": [2.48, 2.48, 2.52, 2.6, 2.61, 2.65, 2.76, 3.12, 3.16], "Ta": [2.75, 3.0, 3.12]}, "next_atom_beyond_those_A": 3.52, "Voronoi_volume_A3": 14.7, "from_the_nearest_Cu_site_A": 0.16, "Bader_charge_e": -0.03}, "emptiest_Cu_site_before_it_was_emptied": {"height_A": -1.55, "neighbours_A": {"Cu": [2.35, 2.36, 2.36, 2.46, 2.46, 2.47, 2.47, 2.48, 2.5], "Ta": [2.46]}, "next_atom_beyond_those_A": 3.36, "Voronoi_volume_A3": 11.0}, "nearest_atom_to_that_site_now_A": 2.17, "Sn_to_that_A": 2.34, "over_the_lowest_form_eV": {"r²SCAN": 0.04}}, {"form": "D", "Sn": {"height_A": -3.15, "neighbours_A": {"Cu": [2.53, 2.54, 2.56, 2.57, 2.7, 2.7, 2.74, 2.76, 2.77, 2.78, 2.91]}, "next_atom_beyond_those_A": 3.17, "Voronoi_volume_A3": 14.8, "from_the_nearest_Cu_site_A": 0.34, "Bader_charge_e": 0.34}, "emptiest_Cu_site_before_it_was_emptied": {"height_A": -3.19, "neighbours_A": {"Cu": [2.47, 2.48, 2.48, 2.5, 2.53, 2.53, 2.55, 2.56, 2.56, 2.58, 2.58, 2.68]}, "next_atom_beyond_those_A": 3.55, "Voronoi_volume_A3": 11.5}, "nearest_atom_to_that_site_now_A": 2.14, "Sn_to_that_A": 2.14, "over_the_lowest_form_eV": {"r²SCAN": 0.74}}, {"form": "E", "Sn": {"height_A": -3.12, "neighbours_A": {"Cu": [2.57, 2.59, 2.59, 2.6, 2.64, 2.64, 2.67, 2.67, 2.68, 2.69, 2.77]}, "next_atom_beyond_those_A": 3.44, "Voronoi_volume_A3": 14.2, "from_the_nearest_Cu_site_A": 0.13, "Bader_charge_e": 0.3}, "emptiest_Cu_site_before_it_was_emptied": {"height_A": -3.15, "neighbours_A": {"Cu": [2.44, 2.5, 2.5, 2.51, 2.54, 2.55, 2.57, 2.6, 2.6, 2.6, 2.61, 2.65]}, "next_atom_beyond_those_A": 3.25, "Voronoi_volume_A3": 11.8}, "nearest_atom_to_that_site_now_A": 2.3, "Sn_to_that_A": 2.42, "over_the_lowest_form_eV": {"r²SCAN": 0.79}}, {"form": "F", "Sn": {"height_A": -3.12, "neighbours_A": {"Cu": [2.54, 2.57, 2.59, 2.59, 2.6, 2.69, 2.7, 2.72, 2.73, 2.74, 2.74]}, "next_atom_beyond_those_A": 3.28, "Voronoi_volume_A3": 14.4, "from_the_nearest_Cu_site_A": 0.12, "Bader_charge_e": 0.33}, "emptiest_Cu_site_before_it_was_emptied": {"height_A": -3.13, "neighbours_A": {"Cu": [2.54, 2.54, 2.54, 2.55, 2.55, 2.55, 2.55, 2.55, 2.55, 2.56, 2.56, 2.56]}, "next_atom_beyond_those_A": 3.5, "Voronoi_volume_A3": 11.7}, "nearest_atom_to_that_site_now_A": 2.42, "Sn_to_that_A": 2.45, "over_the_lowest_form_eV": {"r²SCAN": 1.03}}, {"form": "G", "Sn": {"height_A": -3.13, "neighbours_A": {"Cu": [2.52, 2.56, 2.6, 2.6, 2.62, 2.63, 2.66, 2.66, 2.67, 2.71, 2.75, 2.8]}, "next_atom_beyond_those_A": 3.32, "Voronoi_volume_A3": 13.1, "from_the_nearest_Cu_site_A": 0.17, "Bader_charge_e": 0.29}, "emptiest_Cu_site_before_it_was_emptied": {"height_A": -1.01, "neighbours_A": {"Cu": [2.39, 2.44, 2.51, 2.52, 2.52, 2.55, 2.6, 2.68, 2.98], "Ta": [2.71, 2.75, 2.99]}, "next_atom_beyond_those_A": 3.48, "Voronoi_volume_A3": 12.7}, "nearest_atom_to_that_site_now_A": 2.06, "Sn_to_that_A": 3.33, "over_the_lowest_form_eV": {"r²SCAN": 1.28}}], "main_hops": [{"hop": 1, "between_forms": ["one that isn't listed", "one that isn't listed"], "atoms_that_move_A": [["Cu", 2.59], ["Cu", 2.32]], "Cu_at_the_top": {"height_A": -0.89, "neighbours_A": {"Cu": [2.36, 2.54, 2.58, 2.61, 2.69, 3.05], "Ta": [2.53, 2.81, 2.85], "Sn": [2.56]}, "next_atom_beyond_those_A": 3.22, "Voronoi_volume_A3": 14.6, "Bader_charge_e": -0.37}, "top_over_the_lowest_form_eV": {"r²SCAN": 1.47}}, {"hop": 2, "between_forms": ["one that isn't listed", "F"], "atoms_that_move_A": [["Cu", 2.36]], "Cu_at_the_top": {"height_A": -3.15, "neighbours_A": {"Cu": [2.32, 2.37, 2.37, 2.44, 2.51, 2.68, 2.68, 2.7]}, "next_atom_beyond_those_A": 3.1, "Voronoi_volume_A3": 14.3, "Bader_charge_e": 0.04}, "top_over_the_lowest_form_eV": {"r²SCAN": 1.48}}, {"hop": 3, "between_forms": ["F", "E"], "atoms_that_move_A": [["Sn", 2.32]], "Sn_at_the_top": {"height_A": -3.16, "neighbours_A": {"Cu": [2.45, 2.45, 2.46, 2.47]}, "next_atom_beyond_those_A": 2.82, "Voronoi_volume_A3": 16.0, "Bader_charge_e": 0.41}, "top_over_its_two_ends_eV": {"r²SCAN": [0.45, 0.69]}, "top_over_the_lowest_form_eV": {"r²SCAN": 1.48}}, {"hop": 4, "between_forms": ["D", "G"], "atoms_that_move_A": [["Cu", 2.43]], "Cu_at_the_top": {"height_A": -2.41, "neighbours_A": {"Cu": [2.37, 2.4, 2.43, 2.48, 2.49, 2.75, 2.87, 2.93], "Sn": [2.62]}, "next_atom_beyond_those_A": 2.99, "Voronoi_volume_A3": 13.9, "Bader_charge_e": 0.03}, "top_over_its_two_ends_eV": {"r²SCAN": [0.76, 0.23]}, "top_over_the_lowest_form_eV": {"r²SCAN": 1.51}}], "lowest_route_along_[-101]": {"hops_in_a_repeat": 33, "repeat_A": {"[-101]": 2.53, "[1-21]": 8.76}, "highest_hop": 4, "migration_barrier_eV": {"r²SCAN": 1.51, "PBEsol": 1.54, "RPBE": 1.21}}, "lowest_route_along_[1-21]": {"hops_in_a_repeat": 33, "repeat_A": {"[-101]": 2.53, "[1-21]": 8.76}, "highest_hop": 4, "migration_barrier_eV": {"r²SCAN": 1.51, "PBEsol": 1.54, "RPBE": 1.21}}}, {"defect": "Sn as an interstitial, or on a site beside an interstitial Cu atom", "not_calculated": "The learned potential put this defect's forms, and any routes that it found, over 1 eV above another's."}], "result": {"in the perfect crystal": {"carried_in_r²SCAN_by": "Sn in place of Cu, with one Cu vacancy", "activation_energy_eV": {"r²SCAN": 1.68, "PBEsol": 1.78, "RPBE": 1.46}}, "along [-101]": {"carried_in_r²SCAN_by": "Sn in place of Cu, with one Cu vacancy", "activation_energy_eV": {"r²SCAN": 1.58, "PBEsol": 1.66, "RPBE": 1.45}}, "along [1-21]": {"carried_in_r²SCAN_by": "Sn in place of Cu, with one Cu vacancy", "activation_energy_eV": {"r²SCAN": 1.58, "PBEsol": 1.66, "RPBE": 1.45}}, "segregation_energy_eV_negative_if_bound": {"r²SCAN": -0.33, "PBEsol": -0.34, "RPBE": -0.41}, "easiest_top_over_the_lowest_state_in_the_perfect_crystal_eV": {"r²SCAN": 1.25, "PBEsol": 1.32, "RPBE": 1.03}, "easiest_direction_less_the_perfect_crystal_eV": {"r²SCAN": -0.1, "PBEsol": -0.11, "RPBE": -0.01}, "agreement": "In r²SCAN and PBEsol the activation energy is lower along the interface. In RPBE the difference is within 0.05 eV of zero. They span 0.10 eV, or 91% of the largest.", "with_the_segregation_energy_counted": {"about": "That difference plus the segregation energy is the change in the activation energy of the flux of Sn, while it's dilute and in equilibrium with the perfect crystal. A strongly bound one soon fills its sites, and then gains less.", "easiest_direction_less_the_perfect_crystal_eV": {"r²SCAN": -0.43, "PBEsol": -0.45, "RPBE": -0.42}, "agreement": "The methods agree on the sign. In r²SCAN, PBEsol and RPBE that flux has a lower activation energy along the interface. They span 0.03 eV, or 7% of the largest."}, "log10_rates": {"about": "The common logarithm of (kT/h) exp(−E/kT), per second, with that activation energy as E. The prefactor is assumed, and entropies and correlation are left out, so it may be off by a few powers of ten.", "at_100_C": {"easiest direction": {"r²SCAN": -8.4, "PBEsol": -9.5, "RPBE": -6.7, "spread": 2.8}, "perfect crystal": {"r²SCAN": -9.8, "PBEsol": -11.2, "RPBE": -6.8, "spread": 4.4}}, "at_400_C": {"easiest direction": {"r²SCAN": 1.3, "PBEsol": 0.7, "RPBE": 2.3, "spread": 1.6}, "perfect crystal": {"r²SCAN": 0.6, "PBEsol": -0.2, "RPBE": 2.2, "spread": 2.4}}}}, "structures": {"of": "Sn in place of Cu, with one Cu vacancy, at the interface, relaxed in r²SCAN", "cell_A": [[8.849, 2.1896, 0.0], [-6.3207, 6.5687, 0.0], [-0.1344, -0.0832, 24.7872]], "interface_at_z_A": 12.39, "symbols": "N N N N N N N N N Ta Ta Ta Ta Ta Ta Ta Ta Ta Cu Cu Cu Cu Cu Cu Cu Cu Cu Cu Cu Cu Cu Ta Ta Ta Ta Ta Ta Ta Ta Ta N N N N N N N N N Ta Ta Ta Ta Ta Ta Ta Ta Ta N N N N N N N N N Ta Ta Ta Ta Ta Ta Ta Ta Ta Cu Cu Cu Cu Cu Cu Cu Cu Cu Cu Cu Cu Cu Cu Cu Cu Cu Cu Cu Cu Cu Cu Cu Cu Cu Cu Cu Cu Cu Cu Cu Cu Cu Cu Cu Cu Cu Cu Cu Cu Cu Cu Cu Cu Cu Cu Cu Cu Cu Cu Cu Cu Cu Cu Cu Cu Cu Cu Cu Cu Cu Cu Cu Cu Cu Cu Cu Cu Cu Cu Cu Cu Cu Cu Cu Cu Sn", "lowest_form_A": [[-0.88, 3.37, 20.16], [1.24, 1.23, 20.11], [2.07, 4.06, 20.03], [-2.95, 5.53, 20.11], [4.24, 1.92, 20.13], [5.17, 4.88, 20.0], [-0.07, 6.26, 20.04], [7.22, 2.77, 20.0], [3.07, 7.16, 19.97], [-2.13, 2.14, 21.49], [-6.3, 6.53, 21.37], [0.86, 2.97, 21.39], [-4.25, 4.32, 21.37], [2.96, 0.72, 21.28], [3.8, 3.66, 21.33], [-1.24, 5.13, 21.38], [5.99, 1.46, 21.35], [1.73, 5.86, 21.24], [4.38, 4.78, 23.57], [2.89, 6.74, 23.49], [7.64, 2.16, 23.6], [-2.06, 2.26, 23.97], [-2.96, 4.54, 23.6], [-4.52, 6.47, 23.51], [0.35, 1.83, 23.63], [-0.54, 4.13, 23.61], [-1.99, 6.76, 23.5], [2.82, 2.22, 23.49], [1.88, 4.42, 23.47], [0.39, 6.46, 23.47], [5.23, 2.51, 23.59], [3.09, 0.87, 13.57], [-1.15, 5.27, 13.52], [5.98, 1.55, 13.51], [0.99, 3.06, 13.51], [1.81, 5.95, 13.67], [0.19, 0.17, 13.48], [3.9, 3.69, 13.58], [-4.11, 4.55, 13.55], [-1.96, 2.35, 13.14], [-1.61, 6.89, 14.94], [0.39, 4.63, 14.89], [1.42, 7.8, 14.69], [2.59, 2.49, 14.94], [3.62, 5.47, 14.79], [-4.51, 6.22, 14.83], [5.73, 3.38, 14.62], [-2.39, 3.92, 14.7], [-0.39, 1.86, 14.69], [-2.94, 5.55, 16.18], [-0.88, 3.37, 16.18], [0.21, 6.49, 16.0], [1.21, 1.22, 16.17], [2.22, 4.32, 15.98], [3.02, 7.16, 16.13], [4.45, 2.17, 16.14], [5.24, 4.92, 16.13], [7.25, 2.81, 16.12], [-1.11, 5.27, 17.26], [1.01, 3.05, 17.27], [1.73, 5.87, 17.5], [3.08, 0.86, 17.17], [3.75, 3.79, 17.43], [-4.24, 4.34, 17.56], [-0.29, 7.98, 17.47], [-2.11, 2.15, 17.67], [-0.02, -0.03, 17.6], [-2.38, 4.01, 18.7], [-0.27, 1.83, 18.71], [0.34, 4.54, 18.7], [-4.46, 6.23, 18.67], [2.56, 2.36, 18.7], [3.38, 5.32, 18.88], [-1.76, 6.81, 18.7], [5.39, 3.09, 18.7], [1.25, 7.53, 18.91], [5.62, 3.78, 1.03], [4.41, 6.05, 0.89], [3.09, 8.17, 0.83], [-0.67, 1.52, 1.04], [-1.89, 3.8, 1.05], [-3.17, 5.98, 0.9], [1.89, 1.54, 0.89], [0.68, 3.69, 0.91], [-0.67, 5.91, 0.82], [4.36, 1.58, 0.89], [3.18, 3.78, 0.81], [1.86, 5.94, 0.81], [0.5, 8.1, 0.9], [6.92, 3.0, 3.02], [5.65, 5.23, 3.02], [-4.45, 5.23, 2.97], [0.63, 0.82, 3.01], [-0.63, 3.02, 3.03], [-1.92, 5.23, 3.01], [3.14, 0.83, 3.0], [1.9, 3.01, 2.97], [0.61, 5.2, 2.92], [-0.68, 7.38, 2.97], [4.38, 3.01, 3.0], [3.14, 5.21, 2.91], [1.87, 7.39, 2.92], [-3.19, 4.48, 5.07], [-4.44, 6.66, 5.09], [0.63, 2.28, 5.07], [-0.64, 4.48, 5.05], [-1.92, 6.65, 5.09], [3.14, 2.27, 5.08], [1.88, 4.47, 5.01], [0.62, 6.65, 5.01], [5.66, 2.25, 5.06], [4.39, 4.46, 5.05], [3.14, 6.65, 5.02], [8.21, 2.26, 5.04], [-1.91, 2.27, 5.06], [-1.88, 3.75, 7.09], [-3.18, 5.92, 7.19], [1.88, 1.54, 7.18], [0.63, 3.75, 7.1], [-0.63, 5.94, 7.13], [4.4, 1.52, 7.16], [3.11, 3.73, 7.12], [1.89, 5.92, 7.1], [0.63, 8.08, 7.1], [5.66, 3.7, 7.08], [4.39, 5.92, 7.12], [-5.7, 5.89, 7.14], [-0.63, 1.52, 7.09], [-1.79, 5.29, 9.24], [3.13, 0.8, 9.28], [1.83, 2.99, 9.27], [0.64, 5.19, 9.22], [-0.63, 7.45, 9.27], [4.29, 2.98, 9.18], [3.09, 5.2, 9.24], [1.86, 7.34, 9.23], [6.96, 2.94, 9.12], [-4.44, 5.18, 9.29], [0.61, 0.71, 9.22], [-0.54, 2.94, 9.13], [-1.87, 6.92, 11.37], [2.93, 2.33, 11.38], [1.97, 4.51, 11.39], [0.48, 6.51, 11.39], [5.38, 2.78, 11.32], [4.39, 5.0, 11.48], [2.94, 6.91, 11.43], [7.68, 2.21, 11.31], [-0.44, 4.18, 11.27], [-2.8, 4.65, 11.39], [-4.4, 6.59, 11.37], [0.36, 1.92, 11.3], [5.77, 5.15, 9.37]], "top_of_the_easiest_route_A": [[-0.88, 3.37, 20.16], [1.24, 1.23, 20.11], [2.07, 4.06, 20.03], [-2.95, 5.53, 20.11], [4.24, 1.92, 20.13], [5.17, 4.88, 20.0], [-0.07, 6.26, 20.04], [7.22, 2.77, 20.0], [3.07, 7.16, 19.97], [-2.13, 2.14, 21.49], [-6.3, 6.53, 21.37], [0.86, 2.97, 21.39], [-4.25, 4.32, 21.37], [2.96, 0.72, 21.28], [3.8, 3.66, 21.33], [-1.24, 5.13, 21.38], [5.99, 1.46, 21.35], [1.73, 5.86, 21.24], [4.38, 4.78, 23.57], [2.89, 6.74, 23.49], [7.64, 2.16, 23.6], [-2.06, 2.26, 23.97], [-2.96, 4.54, 23.6], [-4.52, 6.47, 23.51], [0.35, 1.83, 23.63], [-0.54, 4.13, 23.61], [-1.99, 6.76, 23.5], [2.82, 2.22, 23.49], [1.88, 4.42, 23.47], [0.39, 6.46, 23.47], [5.23, 2.51, 23.59], [3.14, 0.92, 13.53], [-1.07, 5.25, 13.5], [6.05, 1.5, 13.57], [1.03, 3.07, 13.58], [1.87, 5.88, 13.51], [0.24, 0.16, 13.48], [3.95, 3.73, 13.66], [-4.03, 4.57, 13.46], [-1.89, 2.37, 13.33], [-1.6, 6.87, 14.93], [0.47, 4.68, 14.94], [1.52, 7.69, 14.65], [2.62, 2.46, 14.96], [3.64, 5.57, 14.77], [-4.44, 6.2, 14.8], [5.78, 3.35, 14.67], [-2.36, 3.98, 14.76], [-0.3, 1.83, 14.79], [-2.92, 5.56, 16.2], [-0.85, 3.38, 16.22], [0.24, 6.54, 16.03], [1.27, 1.17, 16.2], [2.31, 4.32, 16.0], [3.06, 7.19, 16.15], [4.47, 2.17, 16.13], [5.24, 4.93, 16.14], [7.29, 2.76, 16.13], [-1.08, 5.28, 17.26], [1.04, 3.04, 17.26], [1.76, 5.88, 17.49], [3.14, 0.87, 17.2], [3.78, 3.77, 17.46], [-4.23, 4.33, 17.58], [-0.3, 7.99, 17.5], [-2.1, 2.13, 17.64], [-0.02, -0.02, 17.64], [-2.37, 4.01, 18.69], [-0.27, 1.85, 18.71], [0.36, 4.53, 18.71], [-4.47, 6.22, 18.66], [2.55, 2.35, 18.71], [3.38, 5.32, 18.89], [-1.74, 6.78, 18.72], [5.41, 3.09, 18.73], [1.25, 7.53, 18.9], [5.55, 3.81, 1.0], [4.35, 6.07, 0.88], [3.03, 8.19, 0.82], [-0.72, 1.54, 1.04], [-1.95, 3.82, 1.03], [-3.23, 6.0, 0.88], [1.83, 1.56, 0.89], [0.62, 3.71, 0.91], [-0.73, 5.92, 0.8], [4.3, 1.6, 0.86], [3.12, 3.8, 0.81], [1.8, 5.97, 0.8], [0.44, 8.13, 0.88], [6.82, 3.04, 3.0], [5.55, 5.27, 3.0], [-4.56, 5.27, 2.95], [0.54, 0.86, 3.0], [-0.73, 3.06, 3.01], [-2.03, 5.28, 2.99], [3.03, 0.87, 2.97], [1.8, 3.06, 2.96], [0.51, 5.25, 2.9], [-0.78, 7.42, 2.94], [4.28, 3.05, 2.97], [3.03, 5.26, 2.89], [1.76, 7.44, 2.9], [-3.33, 4.53, 5.03], [-4.58, 6.71, 5.06], [0.5, 2.34, 5.04], [-0.79, 4.54, 5.01], [-2.07, 6.72, 5.04], [3.0, 2.32, 5.04], [1.73, 4.54, 4.98], [0.47, 6.71, 4.98], [5.53, 2.32, 5.02], [4.25, 4.53, 5.0], [2.99, 6.71, 5.0], [8.07, 2.33, 5.02], [-2.04, 2.33, 5.02], [-2.08, 3.83, 7.05], [-3.38, 5.99, 7.15], [1.71, 1.6, 7.15], [0.45, 3.82, 7.05], [-0.83, 6.02, 7.05], [4.24, 1.59, 7.11], [2.92, 3.82, 7.02], [1.71, 5.98, 7.1], [0.47, 8.15, 7.05], [5.52, 3.83, 7.03], [4.2, 5.99, 7.08], [-5.87, 5.96, 7.12], [-0.78, 1.6, 7.06], [-0.84, 3.11, 9.05], [-2.08, 5.37, 9.14], [2.94, 0.88, 9.27], [1.5, 3.03, 9.26], [0.33, 5.29, 9.08], [-0.78, 7.5, 9.23], [1.7, 7.39, 9.2], [6.8, 3.02, 9.02], [5.51, 5.42, 9.09], [-4.65, 5.2, 9.27], [0.41, 0.77, 9.2], [-2.05, 2.29, 10.87], [-1.86, 6.88, 11.36], [2.67, 2.66, 11.47], [2.52, 5.19, 9.98], [0.51, 6.52, 11.31], [5.18, 2.66, 11.47], [4.44, 5.06, 11.46], [2.95, 7.05, 11.44], [7.56, 2.23, 11.33], [0.02, 4.18, 11.29], [-2.57, 4.56, 11.33], [-4.3, 6.59, 11.36], [0.34, 1.84, 11.36], [4.12, 3.26, 9.23]]}, "notes_on_the_results": {"doubts": ["For Sn in place of Cu, with one Cu vacancy, at the interface: in this narrow cell it can travel through its periodic image, by a closed row of displaced atoms or by leaving a part of itself behind, which is no lone defect's route. Such forms, and the hops whose proposed paths do so, were set aside. "]}, "run_times": ["search for forms and paths on the learned potential PET-MAD, 24 runs (107 to 154 atoms): 2 to 6,841 s each on 8 vCPUs (AMD EPYC, Intel Xeon).", "search for forms and paths on the learned potential PET-MAD, 3 runs (153 to 155 atoms): 1,665 to 12,317 s each on 16 vCPUs (AMD EPYC, Intel Xeon).", "force constants on the learned potential PET-MAD, from which DFT's optimiser starts, 30 runs (153 to 154 atoms): 45 to 481 s each on 8 vCPUs (AMD EPYC, Intel Xeon).", "r²SCAN relaxations of forms, paths and saddles in the DFT code, 34 runs (153 to 154 atoms): 36 to 350 s each on one H100.", "r²SCAN single point, with a search for lower electronic states, in the DFT code, 15 runs (108 to 154 atoms): 38 to 82 s each on one H100.", "PBEsol stresses of the perfect crystal, for its lattice, in the DFT code (1 atoms): 4 s on 16 vCPUs (AMD EPYC).", "PBEsol single point, with a search for lower electronic states, in the DFT code, 9 runs (107 to 154 atoms): 24 to 49 s each on one H100.", "RPBE stresses of the perfect crystal, for its lattice, in the DFT code (1 atoms): 5 s on 16 vCPUs (AMD EPYC).", "RPBE single point, with a search for lower electronic states, in the DFT code, 9 runs (107 to 154 atoms): 24 to 52 s each on one H100.", "r²SCAN single point, with a search for lower electronic states, in the DFT code (154 atoms): 75 s on one H200.", "PBEsol single point, with a search for lower electronic states, in the DFT code (154 atoms): 31 s on one H200.", "RPBE single point, with a search for lower electronic states, in the DFT code (154 atoms): 46 s on one H200.", "r²SCAN relaxations of forms, paths and saddles in the DFT code, 5 runs (107 to 108 atoms): 200 to 435 s each on 8 vCPUs (AMD EPYC, AMD EPYC 9755).", "r²SCAN single point, with a search for lower electronic states, in the DFT code, 4 runs (107 atoms): 656 to 791 s each on 16 vCPUs (AMD EPYC, Intel Xeon, Intel Xeon 6975P-C)."]}